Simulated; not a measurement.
{"formula": "YZnSn2", "space_group": "P4/mmm", "property": "electric field gradients and quadrupole couplings", "method": {"name": "r²SCAN", "program": "dft", "known_error": "In our tests on 74 crystals, 83 quadrupole couplings of various elements lay typically 10% from the measured ones, and within 25% four times in five, though small ones can be far off."}, "notes": ["The gradients are for atoms at rest. Vzz is the tensor's principal value of largest size. A coupling is the size of eQVzz/h, for the isotope's tabulated quadrupole moment Q (Stone, IAEA, INDC(NDS)-0833, 2021).", "Spin–orbit coupling is left out, which can move the gradients at and beside Sn. In our tests it moved some heavy elements' by next to nothing, and Bi's in Bi₂Se₃ by over half.", "The remaining notes are on the crystal's structure and ground state.", "r²SCAN puts grey tin, the reference for Sn, about 0.1 eV per atom too far below white tin, the metal (against the real difference in Mehl et al., arXiv:2010.07168). So a metal's formation energy can be about 0.1 eV too high for each Sn atom, as our fit to measured intermetallics also finds, with a wide scatter. That changes its energy above the hull only where elemental Sn is a competing phase."], "caution": "Some of these results are doubtful; see the notes after them.", "structure": {"cell": {"a": 4.589, "c": 4.395}, "sites": [["Y", "1a", 0, 0, 0], ["Zn", "1c", 0.5, 0.5, 0], ["Sn", "2e", 0, 0.5, 0.5]], "relaxed_in": "r²SCAN", "starting_structure": "a calculated one from the Alexandria database"}, "values": {"sites": {"Y": {"Vzz_1e21_V_per_m2": -0.13, "asymmetry": 0.0}, "Zn": {"Vzz_1e21_V_per_m2": 2.21, "asymmetry": 0.0, "Vzz_axis": "along c", "isotope": "67Zn", "quadrupole_coupling_size_MHz": 6.53, "highest_NQR_line_MHz": 1.96}, "Sn": {"Vzz_1e21_V_per_m2": 19.1, "asymmetry": 0.45}}}, "ground_state": {"method": "r²SCAN", "program": "dft", "energy_above_hull_meV_per_atom": 106, "magnetic_order": "none"}, "notes_on_the_results": {"notes": ["At Y and Sn, a coarser mesh of k-points may change the gradient by up to a quarter, or by 0.04 × 10²¹ V/m² where it is small.", "The remaining notes are on the crystal's structure and ground state.", "Another structure of this formula, one from the Materials Project in space group P4/nmm, lies 74 meV per atom below the crystal."]}, "run_times": {"this_property": ["r²SCAN single point with electric field gradients (4 atoms, 10,404 k-points): 25 s on 16 vCPUs (Intel Xeon).", "r²SCAN single point with electric field gradients (4 atoms, 4,312 k-points): 38 s on 4 vCPUs (Intel Xeon).", "Together these used 9.2 vCPU-minutes."]}}